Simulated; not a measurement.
{"formula": "Ba2MgCl6", "space_group": "P2_1/c", "property": "relaxed structure and formation energy", "method": {"name": "r²SCAN+rVV10", "program": "dft", "known_error": "On compounds with a large volume per atom in our tests, it missed measured formation enthalpies by 0.06 eV per atom and volumes by 1.7% on average. Its competing phases and elements may have used any of our builds. Put on one zero, their energies agreed within 0.13 meV per atom in nine of ten, but about one magnetic run in fifty ended in another state."}, "notes": ["A learned potential took the relaxation's first steps, and DFT finished it. No distortion of lower symmetry was looked for, except any that an order of spins or orbitals brings, so the crystal may be unstable against one.", "The hull is built from a list of measured and predicted phases of these elements, in the same method. Most of those were relaxed by a learned potential and then loosely by DFT, which in a few left the potential's cell as it was.", "A label such as Cl1 counts that element's sites, in the structure's order.", "The formation energy is relative to bcc Ba, hcp Mg and Cl₂ molecules.", "Our list of phases has no other structure of this formula, so none was compared.", "The gap of a halide in r²SCAN+rVV10 is typically 25 to 35% too narrow, by our tests."], "structure": {"cell": {"a": 6.56, "b": 7.861, "c": 11.411, "beta": 123}, "sites": [["Ba", "4e", 0.2841, 0.1001, 0.7411], ["Mg", "2a", 0, 0, 0], ["Cl", "4e", 0.1645, 0.0207, 0.2515], ["Cl", "4e", 0.209, 0.7125, 0.0471], ["Cl", "4e", 0.3605, 0.1631, 0.0426]], "relaxed_in": "r²SCAN+rVV10", "before_relaxation": {"source": "a calculated one from the Alexandria database", "space_group": "P2_1/c", "cell": {"a": 6.853, "b": 8.031, "c": 11.637, "beta": 123.59}, "sites": [["Ba", "4e", 0.2798, 0.1038, 0.7437], ["Mg", "2a", 0, 0, 0], ["Cl", "4e", 0.1431, 0.0281, 0.2466], ["Cl", "4e", 0.2078, 0.7139, 0.054], ["Cl", "4e", 0.3562, 0.1565, 0.0481]]}}, "values": {"formation_energy_eV_per_atom": -2.757, "energy_above_hull_meV_per_atom": 6, "cohesive_energy_eV_per_atom": 4.33, "band_gap_eV": 6.25, "gap_is_direct": false, "least_direct_gap_eV": 6.32, "density_g_per_cm3": 3.44, "volume_Å3_per_atom": 27.42, "magnetic_order": "none", "dimensions_of_bonding": 3, "is_polar": false, "nearest_neighbours_Å": {"Mg–Cl": 2.46, "Ba–Cl": 3.09}, "neighbours": {"Ba": "9 Cl (8 at 3.09 to 3.24 and 1 at 3.70 Å)", "Mg": "6 Cl (2 at 2.46, 2 at 2.49 and 2 at 2.54 Å) [MgCl₆ octahedron, angles 86 to 94°]", "Cl1": "1 Mg at 2.46 Å and 3 Ba (1 at 3.10, 1 at 3.14 and 1 at 3.70 Å)", "Cl2": "1 Mg at 2.54 Å and 3 Ba (1 at 3.16, 1 at 3.21 and 1 at 3.24 Å)", "Cl3": "1 Mg at 2.49 Å and 3 Ba (1 at 3.09, 1 at 3.17 and 1 at 3.23 Å)"}, "shortest_distances_of_other_pairs_Å": {"Ba–Mg": 3.92}, "lowest_mixture_of_other_formulas": [{"formula": "BaCl2", "space_group": "Pnma", "share_of_atoms": 0.667, "formation_energy_eV_per_atom": -3.03, "structure_is_from": "the Materials Project"}, {"formula": "MgCl2", "space_group": "R-3m", "share_of_atoms": 0.333, "formation_energy_eV_per_atom": -2.229, "structure_is_from": "the Materials Project"}], "energy_above_that_mixture_meV_per_atom": 6}, "notes_on_the_results": {"notes": ["Through its 9 Cl, Ba shares faces with 2 Ba and 2 Mg, edges with 2 Ba and 1 Mg, and corners with 8 Ba and 1 Mg. Through its 6 Cl, Mg shares faces with 4 Ba, edges with 2 Ba, and corners with 2 Ba.", "The relaxed crystal is itself among the listed phases, one from Alexandria.", "No moments survive from a start with parallel spins.", "The band gap is indirect, from Γ to the zone-boundary point k = (0.5, 0, 0). The least direct gap lies at Γ. Here k is in the reciprocal axes of the conventional cell."]}, "run_times": {"relaxation_and_ground_state": ["The learned potential PET-MAD, first guess at the structure, which DFT may not use (18 atoms): 20 s on 4 vCPUs (AMD EPYC).", "r²SCAN+rVV10 single point, 2 runs (18 atoms): 15 s (80 k-points) and 16 s (24 k-points, spin-polarised) on 4 vCPUs (AMD EPYC 9R45).", "r²SCAN+rVV10 relaxation (18 atoms, 24 k-points, 5 steps): 30 s on 4 vCPUs (AMD EPYC 7R13).", "r²SCAN+rVV10 single point with band energies (18 atoms, 24 k-points, bands at 74 k-points): 20 s on 16 vCPUs (AMD EPYC).", "r²SCAN+rVV10 single point with band energies (18 atoms, 24 k-points, bands at 19 k-points): 30 s on 4 vCPUs (Intel Xeon Platinum 8488C).", "Together these used 13 vCPU-minutes."]}}